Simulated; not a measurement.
{"formula": "BaSrNbO4", "space_group": "I4mm", "property": "magnetic moments under pressure", "method": {"name": "r²SCAN, from cells of slightly less and more volume with the shape and atoms relaxed, at 0 K", "program": "dft", "known_error": "In our tests of r²SCAN on three strongly magnetic metals, the net moment's fall with pressure was within 12% of the measured one in two of them, but three times too small in YFe₂, and in 29 crystals whose d ln m/d ln V was 1 or more, another meta-GGA found no magnetic order in half, and typically differed by a factor of two in the rest."}, "notes": ["The remaining notes are on the crystal's structure and ground state.", "Without a U, r²SCAN can turn an insulating oxide or halide with moments into a metal.", "r²SCAN can give a metal moments that are too large, or that the real one lacks, and can choose the wrong order."], "structure": {"cell": {"a": 4.047, "c": 13.132}, "sites": [["Ba", "2a", 0, 0, 0], ["Sr", "2a", 0, 0, 0.2937], ["Nb", "2a", 0, 0, 0.6503], ["O", "2a", 0, 0, 0.4882], ["O", "2a", 0, 0, 0.8067], ["O", "4b", 0, 0.5, 0.153]], "relaxed_in": "r²SCAN", "starting_structure": "a calculated one from the Alexandria database"}, "values": {"log_moment_slope_with_log_volume": 0.28, "hydrostatic_bulk_modulus_GPa": 130}, "ground_state": {"method": "r²SCAN", "program": "dft", "energy_above_hull_meV_per_atom": 56, "magnetic_order": "antiferromagnetic"}, "notes_on_the_results": {"notes": ["With 2% less and more volume (steps of 0.02 in ln V), and the shape and atoms relaxed, in the same magnetic order, the pressure changes by +2.73 and −2.47 GPa, which is a bulk modulus of 130 GPa. Each 1% of volume changes a by 0.32% and c by 0.37%.", "The integral of the spin density's size, which is 0.10 μB per atom, changes by −0.45% when squeezed and by +0.66% when stretched, so d ln m/d ln V is 0.28."]}, "run_times": {"this_property": ["r²SCAN relaxation in a fixed cell, 7 runs (14 atoms, 432 k-points, spin-polarised): from 25 s (6 steps) to 63 s (4 steps) on 16 vCPUs, summing to 5.1 min."]}}